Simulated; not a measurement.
{"formula": "Cu3MgCo4O12", "space_group": "Im-3", "property": "electric field gradients and quadrupole couplings", "method": {"name": "r²SCAN+U (U = 3 eV on Cu and 2.3 eV on Co)", "program": "dft", "known_error": "In our tests on 74 crystals, none a known magnet or with a U, 83 quadrupole couplings lay typically 10% from the measured ones, but small ones can be far off, and in four salts with nearly degenerate d orbitals Fe's Mössbauer splittings were mostly 1.6 to 3 times too large."}, "notes": ["The gradients are for atoms at rest. Vzz is the tensor's principal value of largest size. A coupling is the size of eQVzz/h, for the isotope's tabulated quadrupole moment Q (Stone, IAEA, INDC(NDS)-0833, 2021).", "The gradients are those of the magnetic state, whose order, uneven filling of the orbitals or slight distortion can give a site a gradient or an asymmetry that the structure's symmetry forbids. Where it makes a site's atoms differ, the largest is given. An NQR line leaves out the hyperfine field of that order, which would split it.", "The remaining notes are on the crystal's structure and ground state.", "r²SCAN+U can choose the wrong magnetic order, or give one to a crystal that really has none."], "caution": "Some of these results are doubtful; see the notes after them.", "values": {"sites": {"Cu": {"Vzz_1e21_V_per_m2": -12.3, "asymmetry": 0.28, "Vzz_axis": "along ⟨100⟩", "isotope": "63Cu", "quadrupole_coupling_size_MHz": 65.2, "highest_NQR_line_MHz": 33.0}, "Mg": {"Vzz_1e21_V_per_m2": 0.06, "asymmetry": 0.1, "isotope": "25Mg", "quadrupole_coupling_size_MHz": 0.295, "highest_NQR_line_MHz": 0.088}, "Co": {"Vzz_1e21_V_per_m2": -1.03, "asymmetry": 0.5, "isotope": "59Co", "quadrupole_coupling_size_MHz": 10.5, "highest_NQR_line_MHz": 2.19}, "O": {"Vzz_1e21_V_per_m2": -12.0, "asymmetry": 0.09, "isotope": "17O", "quadrupole_coupling_size_MHz": 7.42, "highest_NQR_line_MHz": 2.22}}}, "structure": {"cell": {"a": 7.045}, "sites": [["Cu", "6b", 0, 0.5, 0.5], ["Mg", "2a", 0, 0, 0], ["Co", "8c", 0.25, 0.25, 0.25], ["O", "24g", 0, 0.173, 0.3047]], "relaxed_in": "r²SCAN+U (U = 3 eV on Cu and 2.3 eV on Co)", "starting_structure": "a calculated one from the Alexandria database"}, "ground_state": {"method": "r²SCAN+U", "program": "dft", "energy_above_hull_meV_per_atom": 130, "magnetic_order": "ferrimagnetic"}, "notes_on_the_results": {"notes": ["By Löwdin's projections, Cu's d orbitals hold 9.20 electrons, and dxy + dx²−y² − (dxz + dyz)/2 − dz² is −0.69, with z along the axis of Vzz. These counts move charge from anions to cations, so they compare only between sites with like neighbours, and to about 0.03 electron. A positive imbalance makes Vzz more positive, but uneven p orbitals, which aren't counted, often outweigh it.", "At Mg, Co and O, a coarser mesh of k-points may change the gradient by up to a quarter, or by 0.04 × 10²¹ V/m² where it is small.", "The remaining notes are on the crystal's structure and ground state.", "The ground state's Fermi level lies about 0.3 eV below a gap of about 0.5 eV, with 1 hole between them for every 20 atoms.", "The crystal comes out as a metal with its U, which suits insulators: a U favours moments, and an order of charges or orbitals that would open a gap can be missed."]}, "run_times": {"this_property": ["r²SCAN+U single point with electric field gradients, 2 runs (20 atoms, spin-polarised): 69 s (500 k-points) and 3.1 min (1,215 k-points) on 16 vCPUs.", "r²SCAN+U single point (20 atoms, 500 k-points, spin-polarised): 72 s on 16 vCPUs (AMD EPYC).", "Together these used 87 vCPU-minutes."]}}